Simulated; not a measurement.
{"formula": "Na2ZrBr6", "space_group": "R-3", "property": "effective masses", "method": {"name": "r²SCAN+rVV10 without spin–orbit coupling or phonons, as the bare bands' conductivity masses, averaged over each edge's carriers at 300 K", "program": "The DFT code and BoltzTraP2 26.3.1"}, "notes": ["A carrier's mass is the harmonic mean over directions.", "The distance to the next band is the least at one k-point, among the states within 0.1 eV of the edge.", "Coordinates of k are in the reciprocal axes of the conventional cell.", "The remaining notes are on the crystal's structure and ground state.", "The gap of a halide in r²SCAN+rVV10 is typically 25 to 35% too narrow, by our tests."], "caution": "Some of these results are doubtful; see the notes after them.", "structure": {"cell": {"a": 7.1, "c": 18.47}, "sites": [["Na", "6c", 0, 0, 0.3263], ["Zr", "3a", 0, 0, 0], ["Br", "18f", 0.014, 0.309, 0.0834]], "relaxed_in": "r²SCAN+rVV10", "starting_structure": "a calculated one, made by putting other elements into a structure from the Materials Project or the Crystallography Open Database and relaxing it with the learned potential PET-OMat"}, "values": {"electron_mass_mₑ": 4.6, "electron_masses_by_direction_mₑ": {"in the ab plane": 3.4, "along c": 20}, "electron_density_of_states_mass_mₑ": 9.3, "effective_density_of_conduction_states_at_300_K_per_cm3": 7.1e+20, "conduction_bottom_at": "zone-boundary point k = (0.5, 0, 0.5)", "distance_to_the_next_conduction_band_eV": 0.01, "hole_mass_mₑ": 1.2, "hole_masses_by_direction_mₑ": {"in the ab plane": 2.7, "along c": 0.58}, "hole_density_of_states_mass_mₑ": 1.5, "effective_density_of_valence_states_at_300_K_per_cm3": 4.8e+19, "valence_top_at": "Γ", "distance_to_the_next_valence_band_eV": 0.15}, "ground_state": {"method": "r²SCAN+rVV10", "program": "dft", "energy_above_hull_meV_per_atom": 0, "magnetic_order": "none"}, "notes_on_the_results": {"on_the_method": {"known_error": "We have no test on bands as narrow as its electrons', whose masses depend strongly on the functional, and whose real carriers often hop as small polarons, while in our tests the holes' masses of nine semiconductors were 13% off HSE06's."}}, "run_times": {"this_property": ["r²SCAN+rVV10 single point with band energies, 2 runs (9 atoms, 50 k-points): 10 s (bands at 25 k-points) and 13 s (bands at 40 k-points) on 4 vCPUs (Intel Xeon).", "r²SCAN+rVV10 single point with band energies, 4 runs (9 atoms, 50 k-points): from 5 s (bands at 259 k-points) to 15 s (bands at 320 k-points) on 16 vCPUs, summing to 49 s.", "BoltzTraP2, band interpolation and Boltzmann transport (9 atoms, 8 bands, 576 irreducible k-points): 24 s on 4 vCPUs (AMD EPYC).", "Together these used 16 vCPU-minutes."]}}